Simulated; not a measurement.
{"formula": "RaTeO3", "space_group": "P2_1/m", "property": "refractive index and optical absorption", "method": {"name": "r²SCAN by independent particles, moved to HSE06's gap, without excitons, local fields, phonons or spin–orbit coupling", "program": "dft", "known_error": "In our tests on 54 crystals with direct gaps over 1.2 eV, it missed the refractive index measured below the gap by 3% on average, while Abbe numbers were about a quarter too high, and absorption near the edge was often only half the measured."}, "notes": ["Local fields, which are strong in a molecule or a molecular ion, would lower the index most along its bonds, and can halve the birefringence. If p, d or f levels of Te form a band edge, spin–orbit coupling mixes them, which can brighten a weak or forbidden transition, though not one that parity forbids, and can shrink the spread between polarisations.", "Coordinates of k are in the reciprocal axes of the conventional cell.", "The remaining notes are on the crystal's structure and ground state.", "Nearly all the compounds of Ra from which the hull is built are copies of like elements' compounds, so a missing competing phase is likelier than usual.", "The gap in r²SCAN is typically 20 to 30% too narrow, by our tests."], "values": {"refractive_index_at_long_wavelengths": 1.91, "electronic_permittivity": 3.65, "refractive_index_at_589_nm": 1.96, "refractive_index_at_589_nm_by_polarisation": {"at 12° from c": 1.87, "along b": 1.99, "at 28° from a": 2.01}, "birefringence_at_long_wavelengths": 0.125, "birefringence_at_589_nm": 0.143, "abbe_number": 27, "onset_of_direct_absorption_at_1_per_μm_eV": 4.18, "onset_above_band_gap_eV": 0.11, "onset_of_direct_absorption_at_10_per_μm_eV": 4.87, "direct_absorption_at_589_nm_per_μm": 0, "efficiency_of_an_ideal_solar_cell_0.5_μm_thick_by_direct_absorption_percent": 0.0}, "structure": {"cell": {"a": 4.775, "b": 6.031, "c": 7.269, "beta": 106.75}, "sites": [["Ra", "2e", 0.1591, 0.25, 0.3066], ["Te", "2e", 0.4318, 0.25, 0.8487], ["O", "2e", 0.8359, 0.25, 0.8854], ["O", "4f", 0.3243, 0.0154, 0.6749]], "relaxed_in": "r²SCAN", "starting_structure": "a guess, made by putting other elements into another crystal's structure, with its cell estimated from like compounds, by learned potentials and a fit to DFT's volumes"}, "ground_state": {"method": "r²SCAN", "program": "dft", "energy_above_hull_meV_per_atom": 0, "magnetic_order": "none"}, "notes_on_the_results": {"notes": ["Every transition is moved up by 0.77 eV, which makes the least direct gap 4.14 eV, as in HSE06. The band gap in HSE06 is 4.07 eV, and without phonons nothing is absorbed between the two.", "The transition across r²SCAN's least direct gap, at a point near k = (0.5, 0.13, −0.49), is weak: its Kane energy 2|p|²/m is 0.12 eV, as a mean over polarisations. The first transition at that point whose mean Kane energy is 1 eV or more lies 1.19 eV higher.", "Some polarisation reaches 1 per μm at 4.15 eV, and at 4.84 eV all of them do, a spread of 0.69 eV. The first polarisation lies nearly perpendicular to the bc plane and the last at 8° from c, 75° apart.", "Up to 11 eV, the mean ε₂, smoothed by 0.1 eV, has peaks of 2.8 at 5.5 eV and 4.4 at 7.9 eV.", "The onsets share the error of HSE06's gap. In our tests on crystals other than halides to which it gave 4 to 6 eV, HSE06 missed 14 measured band gaps by 0.4 eV on average, nearly always too narrow, and 28 edges of absorption by as much, either way."]}, "run_times": {"this_property": ["HSE06 single point with band energies (10 atoms, 24 k-points, bands at 6 k-points): 12 s on 16 vCPUs (Intel Xeon).", "r²SCAN single point with independent-particle optics, 2 runs (10 atoms, 90 k-points): 26 s (1 k-point for the optics, 29 empty bands) and 15 min (49 empty bands, k·p interpolation between the k-points) on 4 vCPUs (Intel Xeon).", "Together these used 64 vCPU-minutes."]}}